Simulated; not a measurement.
{"formula": "SnTe0.5As0.5", "space_group": "Fm-3m", "property": "random alloy", "of": {"alloy": "SnTe1-xAsx", "x": 0.5}, "method": {"name": "r²SCAN+rVV10 on a special quasirandom cell of 60 atoms, at 0 K and without the entropy of mixing", "program": "The DFT code, and icet 4.0 for the arrangement", "known_error": "We have no test on such alloys, and in our tests on eight alloys of two metals, the mixing energy missed the measured or fitted one by 17 meV per atom on average, and by 48 in Cu–Au."}, "notes": ["Neither end member was found to have moments, and the cell was calculated without spin.", "The distances are means over each shared site's 6 nearest atoms.", "The formation energy is relative to grey Sn, grey As and trigonal Te.", "Our list of phases has no other structure of this formula, so none was compared."], "values": {"mixing_energy_meV_per_atom": 49.5, "interaction_parameter_eV_per_shared_site": 0.396, "formation_energy_eV_per_atom": -0.137, "density_g_per_cm3": 6.63, "volume_Å3_per_atom": 27.54, "volume_above_vegards_law_percent": 0.7, "mean_nearest_neighbour_distances_Å": {"Sn–Te": 3.12, "Sn–As": 2.94}}, "structure": {"cell": {"a": 6.042}, "sites": [["Sn", "4a", 0, 0, 0], [{"Te": 0.5, "As": 0.5}, "4b", 0.5, 0.5, 0.5]], "relaxed_in": "r²SCAN+rVV10", "starting_structure": "one between the relaxed SnTe and SnAs, both begun in the structure of SnTe, which is a measured one from the Crystallography Open Database"}, "ground_state": {"method": "r²SCAN+rVV10", "program": "dft", "energy_above_hull_meV_per_atom": 52}, "notes_on_the_results": {"notes": ["The mixing energy takes the end members on their usual meshes, and would be 50.9 meV per atom with them on the cell's own k-points. In our tests on small cells of metals, the k-points left errors of up to 4 meV per atom in the mixing energy.", "The structure is the supercell's average, in SnTe's symmetry, and the atoms lie up to 0.39 Å from its sites. A learned potential took the relaxation's first steps, and DFT finished it."]}, "run_times": {"this_property": ["r²SCAN+rVV10 single point, 7 runs (2 atoms): from 2 s (11×11×11 k-mesh, light settings) to 14 s (1,920 k-points) on 4 vCPUs, summing to 40 s.", "r²SCAN+rVV10 single point (60 atoms, 4×4×4 k-mesh): 16 min on 16 vCPUs (Intel Xeon).", "r²SCAN+rVV10 relaxation, 3 runs (2 atoms): from 6 s (12×12×12 k-mesh, 5 steps) to 16 s (17×17×17 k-mesh, 4 steps) on 4 vCPUs, summing to 30 s.", "r²SCAN+rVV10 relaxation (60 atoms, 3×3×3 k-mesh, 6 steps): 33 min on 16 vCPUs (AMD EPYC).", "r²SCAN+rVV10 single point with band energies, 4 runs (2 atoms): from 2 s (7×7×7 k-mesh, bands at 11 k-points) to 21 s (7×7×7 k-mesh, bands at 377 k-points) on 4 vCPUs, summing to 38 s.", "r²SCAN+rVV10 single point with density of states (2 atoms, 13×13×13 k-mesh): 4 s on 4 vCPUs (Intel Xeon).", "r²SCAN+rVV10+SOC single point with density of states (2 atoms, 13×13×13 k-mesh): 10 s on 16 vCPUs (Intel Xeon).", "r²SCAN+rVV10+SOC single point with band energies (2 atoms, 13×13×13 k-mesh, bands at 9 k-points): 14 s on 4 vCPUs (Intel Xeon).", "r²SCAN+rVV10+SOC single point with band energies (2 atoms, 13×13×13 k-mesh, with a search for the band edges over many further k-points): 34 s on 16 vCPUs (Intel Xeon).", "The learned potential PET-MAD, first guess at the structure, which DFT may not use (2 atoms): 10 s on 4 vCPUs (Intel Xeon).", "The learned potential PET-MAD, relaxations of the shaken end members, with the choice of their supercell (60 atoms): 33 s on 4 vCPUs (AMD EPYC).", "icet and the learned potential PET-MAD, search for a special quasirandom structure, and its relaxation to start DFT from (60 atoms): 39 s on 4 vCPUs (AMD EPYC).", "Together these used 14 vCPU-hours.", "Of these, the runs added for a random alloy's supercell (methods run: r²SCAN+rVV10, a learned potential) used 13 vCPU-hours.", "A calculation may also rest on runs that weren't added for it.", "Its runs, timed or not, include those on its pure end members."]}}